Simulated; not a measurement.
{"formula": "NaSrFeF6", "space_group": "P2_12_12_1", "property": "band gap and magnetic moments under pressure", "method": {"name": "r²SCAN+U (U = 2.5 eV on Fe), from cells of slightly less and more volume with the shape and atoms relaxed, at 0 K", "program": "dft", "known_error": "In our tests of r²SCAN on nine mostly stiff crystals without moments, the gap's dE/d ln V was on average 1.0 eV from the measured one and its dE/dP 7 meV per GPa, though a soft crystal's error per GPa can be many times that, and those tests say nothing of a magnet's slopes."}, "notes": ["The remaining notes are on the crystal's structure and ground state.", "In our tests on five chlorides and bromides, the gap in r²SCAN with a U was up to 1.5 eV too narrow. We have tested no fluoride, whose gap may be several eV too narrow.", "r²SCAN+U can choose the wrong magnetic order, or give one to a crystal that really has none."], "caution": "The crystal's structure or ground state is in some doubt; see the notes after the results.", "structure": {"cell": {"a": 5.409, "b": 9.281, "c": 10.318}, "sites": [["Na", "4a", 0.0429, 0.1475, 0.0865], ["Sr", "4a", 0.005, 0.6863, 0.8206], ["Fe", "4a", 0.0424, 0.5016, 0.1249], ["F", "4a", 0.1415, 0.995, 0.5349], ["F", "4a", 0.1474, 0.8378, 0.3146], ["F", "4a", 0.2055, 0.1218, 0.2946], ["F", "4a", 0.2055, 0.6449, 0.5865], ["F", "4a", 0.2226, 0.6602, 0.0433], ["F", "4a", 0.2319, 0.5283, 0.2833]], "relaxed_in": "r²SCAN+U (U = 2.5 eV on Fe)", "starting_structure": "a measured one from the Crystallography Open Database"}, "values": {"gap_slope_with_pressure_meV_per_GPa": null, "gap_slope_with_log_volume_eV": null, "least_direct_gap_slope_with_log_volume_eV": null, "log_moment_slope_with_log_volume": null, "hydrostatic_bulk_modulus_GPa": null}, "ground_state": {"method": "r²SCAN+U", "program": "dft", "energy_above_hull_meV_per_atom": 1, "band_gap_eV": 3.99, "magnetic_order": "ferromagnetic", "kind_of_order_is_decided_in_this_method": false}, "notes_on_the_results": {"notes": ["Under pressure the structure rearranges, with atoms moving by up to 0.12 Å, so the numbers that follow may be far off, and don't count as results. With 2% less and more volume (steps of 0.02 in ln V), and the shape and atoms relaxed, in the same magnetic order, the pressure changes by +0.83 and −0.83 GPa, which is a bulk modulus of 41.5 GPa. Each 1% of volume changes a by 0.25%, b by 0.53% and c by 0.22%. The r²SCAN+U gap changes by −12 meV when squeezed and by +1 meV when stretched. Those make no single slope. The squeezed side alone gives a dE/d ln V of 0.59 eV and the stretched side 0.06, and neither counts as a result. The least direct gap changes by −12 meV when squeezed and by −3 meV when stretched. Those make no single slope. The squeezed side alone gives a dE/d ln V of 0.61 eV and the stretched side −0.17, and neither counts as a result. The integral of the spin density's size, which is 0.56 μB per atom, changes by 0.00% when squeezed and by 0.00% when stretched, so d ln m/d ln V is 0.00. The net moment doesn't change.", "The remaining notes are on the crystal's structure and ground state.", "The magnetic order is undecided, since the lowest states are too close to rank with confidence.", "The gap depends on the order: in r²SCAN+U and on the same k-points, another state, with opposed spins and no net moment, has a gap that is 0.06 eV wider."]}, "run_times": {"this_property": ["r²SCAN+U relaxation in a fixed cell, 6 runs (36 atoms, 72 k-points, spin-polarised): from 64 s (4 steps) to 3.1 min (6 steps) on 16 vCPUs, summing to 11 min.", "r²SCAN+U single point with band energies, 3 runs (36 atoms, 72 k-points, spin-polarised): from 1.7 min (bands at 54 k-points) to 2.7 min (bands at 66 k-points) on 16 vCPUs, summing to 6.3 min.", "Together these used 4.7 vCPU-hours."]}}